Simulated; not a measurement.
{"step": "HfCp(NH)Cl3* → Hf(HCl)CpNCl2*", "abbreviations": {"Cp": "cyclopentadienyl, C5H5"}, "face": "HfN(100)", "about": "Part of a network of reactions for the thermal atomic layer deposition of HfN on itself. The slab was cut from the crystal at rev-vdW-DF2's lattice (a = 4.529 Å), and is 6.9 Å thick, with its lowest 50% of atoms held and Hf and N outermost. In rev-vdW-DF2 it had the lowest surface energy of 6 endings with the film's own formula, of 6 low-index faces that aren't polar, each in its smallest cell. In rev-vdW-DF2's tests of this slab with Cl, CO and an adatom, a finer k-mesh than the energies' moved an energy of adsorption by up to 0.02 eV (1.1%), a wider cell (where the site was the same) by 0.01 eV (0.6%), and more held layers by 0.07 eV (3.0%), where the percentages are of those energies' mean size. Its low work function can bring the program's warning of density in the vacuum, but 7.5 Å more vacuum moved the energies of NH₃, NH₂ and Br by at most 0.001 eV (0.1% of their binding). Vibrations are taken on a rigid slab, so by the reduced mass the stretch of a bond to one of its N, other than H's, can be a quarter or more too low.", "method": "Plane-wave PAW DFT in our DFT code. rev-vdW-DF2 made the structures and vibrations, from starts that learned potentials proposed, and r²SCAN+rVV10, optB88-vdW and RPBE are single points on those structures. optB88-vdW is close kin to rev-vdW-DF2, so their agreement shows little, and RPBE has no dispersion, so it binds large fragments too weakly. A star marks what is adsorbed. Each fragment is alone in its cell on a clean face, where a film that grows is crowded and rough. Energies are electronic, with no zero-point energy unless they say so. The slab is Hf60N60, with its lowest 60 atoms held, in a cell of 1.54 nm² by 25 Å, with a dipole correction. Its k-mesh is 2×2 shifted for structures and 3×3 shifted for energies, which are extrapolated from a Gaussian smearing of 0.2 eV. Each energy had a search for lower electronic states. rev-vdW-DF2's also tested for a magnet, and the other methods have spin only where it found one. Wavenumbers are with the slab held still, so by the reduced mass the stretch of a bond to one of its atoms is too low, by up to about half where that atom is much the lighter. Reactants and products are each at their lowest found, and apart, from runs that aren't among those timed here. Atoms count as bonded within 1.22 times the sum of their covalent radii plus 0.1 Å, and hollows of different stacking aren't told apart.", "search": "The learned potential PET-MAD began 36 scans and 80 guesses with the bonds half made, and refined the lowest. DFT tried 1 of the lowest paths, and a lower one may exist. Moves between sites and conformers are taken to be faster than the step. One calculator jumped between all these structures, which is the likely cause of any warning on its trajectory's energy.", "known_errors": ["Against 15 barriers of small molecules on Ru, Rh, Ir and NiAl, derived from measurements (three are those of functionals that match molecular beams, one of them RPBE), the mean absolute error was 0.41 eV (46% of the mean size) in rev-vdW-DF2, 0.50 (55%) in r²SCAN+rVV10, 0.35 (39%) in optB88-vdW and 0.16 (18%) in RPBE. On average rev-vdW-DF2 put the 7 from the gas 0.56 eV (77%) too low, the 5 splittings on the surface 0.29 eV (31%) too low and the 3 recombinations 0.28 eV (22%) too high. In rev-vdW-DF2, 29 differences between them of over 0.2 eV (0.87 on average) were 58% off, and 86% had the right sign. So rev-vdW-DF2 missed our pass mark (0.2 eV and 25%, with differences under 50% off and 85% right in sign). RPBE met it. Trends between faces are barely tested. No measured case had a halogen, a precursor or a large ligand, or was on Mo or a silicide.", "In all 26 whole reactions that were checked against tabulated enthalpies (of metal halides, carbonyls and RuO₄), all four methods put the way from the gaseous precursor to the film too far uphill, by a mean 1.6 to 1.9 eV a molecule (47% to 57% of the mean size). Their spread doesn't show this error, and how it's shared among the steps is unknown.", "A random 162 steps were searched again on PET-MAD alone, about three times as hard and from another seed. In rev-vdW-DF2 its top was over 0.1 eV lower (about 14% of a typical barrier) in 24, and that much higher in 11. Only 10 of the lower ones were converged saddles that lead to the products, and those were at most 0.5 eV lower.", "As a test of the program alone, VASP made r²SCAN+rVV10 single points on the same structures for 1099 steps of smaller fragments without spin. Its barriers differed from our DFT code's by a mean 0.004 eV (0.6% of their mean size), and by at most 0.03."], "outcome": "On the lowest proposed path DFT found no saddle, and its products relaxed straight back to the reactants. The path may rise further, so the barrier is a lower bound for it. The top is no stationary point: DFT relaxed it with its reacting coordinates held where PET-MAD's path was highest, and with springs on any other bond within the adsorbate that was about to part.", "reaction_energy_eV": {"rev-vdW-DF2": 2.67, "r²SCAN+rVV10": 2.71, "optB88-vdW": 2.67, "RPBE": 3.13, "range": "0.46 eV, 16% of their mean size (0.04 eV without RPBE)", "signs": "agree"}, "in_rev-vdW-DF2": {"apart": {"HfCp(NH)Cl3*": "Hf to 1 Hf; Cl to 1 Hf (×3); N to 1 Hf", "Hf(HCl)CpNCl2*": "Hf to 4 Hf and 1 N; C to 1 Hf (×3); Cl to 1 Hf (×2); N to 1 Hf"}, "along_the_path": {"before": {"eV_against_the_top_on_the_structures_mesh": -3.1, "parting_N15–H16_Å": 1.02, "forming_Cl14–H16_Å": 3.92, "bonded": "Hf to 1 Hf; Cl to 1 Hf (×3); N to 1 Hf"}, "top": {"eV_against_the_top_on_the_structures_mesh": 0.0, "parting_N15–H16_Å": 2.68, "forming_Cl14–H16_Å": 1.28, "bonded": "Hf to 1 Hf; Cl to 1 Hf (×3); N to 1 Hf"}}, "at_the_top": {"bonds_to_the_slab_Å": {"Hf1–Hf(s)": [3.46], "Cl12–Hf(s)": [2.68], "Cl13–Hf(s)": [2.68], "Cl14–Hf(s)": [2.91], "N15–Hf(s)": [1.98]}, "own_bonds_Å": {"Hf1–C2": 2.46, "Hf1–C4": 2.46, "C2–C4": 1.42, "Hf1–C6": 2.55, "C4–C6": 1.42, "Hf1–C8": 2.61, "C6–C8": 1.42, "Hf1–C10": 2.54, "C2–C10": 1.42, "C8–C10": 1.42, "Hf1–Cl12": 2.61, "Hf1–Cl13": 2.49, "Hf1–Cl14": 3.02, "Hf1–N15": 1.89, "Cl14–H16": 1.28}, "bader_charge_e": -1.33, "bader_charges_e": {"Hf1": 2.14, "C2": -0.16, "C4": -0.16, "C6": -0.14, "C8": -0.12, "C10": -0.16, "Cl12": -0.74, "Cl13": -0.71, "Cl14": -0.38, "N15": -1.48}, "work_function_eV": {"clean": 2.87, "with_it": 3.03}, "d_band_centre_of_the_bonded_atoms_when_clean_eV": 1.44, "largest_move_of_a_slab_atom_Å": 0.43, "wavenumbers_cm-1": "464i 451i 36 41 45 67 71 75 78 88 122 128 139 185 198 214 229 240 265 279 296 499 603 606 772 788 797 834 834 849 876 889 1004 1010 1053 1055 1123 1248 1357 1360 1425 1430 2721 3128 3136 3146 3149 3160", "structure_Å": "Hf1 0.00 0.00 3.26; C2 -1.36 -0.20 5.30; H3 -2.41 -0.47 5.14; C4 -0.84 1.12 5.29; H5 -1.40 2.02 5.11; C6 0.56 1.03 5.52; H7 1.26 1.86 5.55; C8 0.90 -0.34 5.69; H9 1.90 -0.74 5.84; C10 -0.28 -1.10 5.53; H11 -0.35 -2.18 5.59; Cl12 1.84 -1.73 2.62; Cl13 1.60 1.78 2.57; Cl14 -1.44 -2.60 2.72; N15 -1.50 0.56 2.26; H16 -2.42 -1.95 2.19; Hf(s) -1.67 0.60 0.29; Hf(s) 2.20 -1.75 -0.04; Hf(s) 1.45 1.38 -0.07; Hf(s) -0.90 -2.55 -0.14"}}, "notes": ["In RPBE the top lies below the reactants or the products, so the barrier is only the rise to the higher of those."], "doubts": ["Some of these results are doubtful; see the notes after them."], "notes_on_the_results": {"doubts": ["Hf(HCl)CpNCl2* has a ring that lies on the slab, and holds its Hf by only one carbon, so it's well on the way to splitting."]}, "run_times": ["a search for a fragment's poses with the learned potential PET-MAD (136 atoms): 1,455 s on 16 vCPUs (Intel Xeon).", "a search for a step's saddles with the learned potential PET-MAD (136 atoms): 3,214 s on 16 vCPUs (AMD EPYC).", "rev-vdW-DF2 search for a saddle and its ends in our DFT code, with the learned potential PET-MAD choosing the steps (136 atoms): 2,828 s on 16 vCPUs (Intel Xeon).", "rev-vdW-DF2 relaxation of a slab in our DFT code (120 atoms): 125 s on 16 vCPUs (AMD EPYC).", "a run of our DFT code that needed more memory, 2 runs (120 to 136 atoms): 340 to 1,107 s each on 16 vCPUs (AMD EPYC, Intel Xeon).", "rev-vdW-DF2 single point on a slab in our DFT code, with a search for lower electronic states, 2 runs (120 to 136 atoms): 630 to 928 s each on 32 vCPUs (AMD EPYC).", "r²SCAN+rVV10 single point on a slab in our DFT code, with a search for lower electronic states, 2 runs (120 to 136 atoms): 740 to 899 s each on 16 vCPUs (Intel Xeon).", "optB88-vdW single point on a slab in our DFT code, with a search for lower electronic states, 2 runs (120 to 136 atoms): 219 to 278 s each on 16 vCPUs (AMD EPYC).", "RPBE single point on a slab in our DFT code, with a search for lower electronic states, 2 runs (120 to 136 atoms): 162 to 545 s each on 16 vCPUs (AMD EPYC, Intel Xeon).", "rev-vdW-DF2 single point on a slab in our DFT code, with a search for lower electronic states (120 atoms): 70 s on 16 vCPUs (AMD EPYC).", "rev-vdW-DF2 force constants of an adsorbate by finite differences in our DFT code, 3 runs (136 atoms): 1,524 to 2,782 s each on 16 vCPUs (AMD EPYC, Intel Xeon)."]}